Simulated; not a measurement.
{"formula": "Na2MgZn2Se4", "space_group": "C2/m", "property": "spin–orbit splittings at the band edges", "method": {"name": "r²SCAN with spin–orbit coupling", "program": "dft", "known_error": "In our tests on 11 semiconductors with no atom heavier than tellurium, r²SCAN's split-off energies were typically 5% under the measured ones (in Carrier and Wei, arXiv:cond-mat/0403409), while its gaps are usually too narrow, and its spin splittings have had only one test against measurement (Sakano et al., arXiv:1205.3005)."}, "notes": ["The bands, and so the gap, were made self-consistent with spin–orbit coupling, with no atom moved.", "The crystal has an inversion, which with time reversal keeps every level twofold, so no band's spins are split.", "Coordinates of k are in the reciprocal axes of the conventional cell.", "The remaining notes are on the crystal's structure and ground state.", "The gap in r²SCAN is typically 20 to 30% too narrow, by our tests."], "structure": {"cell": {"a": 15.253, "b": 3.904, "c": 7.556, "beta": 114.66}, "sites": [["Na", "4i", 0.1193, 0, 0.5414], ["Mg", "2a", 0, 0, 0], ["Zn", "4i", 0.3277, 0, 0.0207], ["Se", "4i", 0.2187, 0, 0.2033], ["Se", "4i", 0.4937, 0, 0.2418]], "relaxed_in": "r²SCAN", "starting_structure": "a calculated one from the Alexandria database"}, "values": {"r²SCAN_gap_without_the_coupling_eV": 2.08, "r²SCAN_gap_with_the_coupling_eV": 2.08, "valence_top_at": "near k = (0.45, 0.5, 0)", "conduction_bottom_at": "Γ", "valence_spin_splitting_meV": 0, "valence_spin_splitting_coefficient_α_eV_Å": 0, "conduction_spin_splitting_meV": 0, "conduction_spin_splitting_coefficient_α_eV_Å": 0}, "ground_state": {"method": "r²SCAN", "program": "dft", "energy_above_hull_meV_per_atom": 46, "magnetic_order": "none"}, "notes_on_the_results": {"notes": ["Without the coupling, neither edge is a threefold level that lies clear of the other bands, so no split-off energy is given."]}, "run_times": {"this_property": ["r²SCAN+SOC single point with band energies (9 atoms, 48 k-points, with a search for the band edges over many further k-points): 21 s on 16 vCPUs (Intel Xeon)."]}}